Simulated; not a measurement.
{"formula": "Cs3LiCr2Cl9", "space_group": "C2/m", "property": "effective masses", "method": {"name": "r²SCAN+U+rVV10 without spin–orbit coupling or phonons, as the bare bands' conductivity masses, averaged over each edge's carriers at 300 K", "program": "The DFT code and BoltzTraP2 26.3.1"}, "notes": ["A carrier's mass is the harmonic mean over directions.", "The distance to the next band is the least at one k-point, among the states within 0.1 eV of the edge.", "A density-of-states mass is that of one band with both spins which would hold as many carriers.", "The moments are held in their order, which a real crystal may have lost at 300 K. Another order, even of nearly the same energy, can halve or double a heavy mass.", "These masses can depend strongly on the U, and with the same U two codes differed by a quarter in one of our tests. Real carriers in such a crystal may hop as small polarons, which are left out.", "Coordinates of k are in the reciprocal axes of the conventional cell.", "The remaining notes are on the crystal's structure and ground state.", "In our tests on five chlorides and bromides, the gap in r²SCAN with a U was up to 1.5 eV too narrow.", "r²SCAN+U+rVV10 can choose the wrong magnetic order, or give one to a crystal that really has none.", "With a U, an order of the d orbitals can distort a crystal far more than it really does."], "caution": "Some of these results are doubtful; see the notes after them.", "structure": {"cell": {"a": 12.29, "b": 7.055, "c": 8.692, "beta": 90.19}, "sites": [["Cs", "2a", 0, 0, 0], ["Cs", "4i", 0.3338, 0, 0.6602], ["Li", "2c", 0, 0, 0.5], ["Cr", "4i", 0.3328, 0, 0.1683], ["Cl", "2b", 0, 0.5, 0], ["Cl", "4e", 0.25, 0.25, 0], ["Cl", "4i", 0.1662, 0, 0.3269], ["Cl", "8j", 0.0881, 0.2612, 0.6793]], "relaxed_in": "r²SCAN+U+rVV10 (U = 1 eV on Cr)", "starting_structure": "a calculated one from the Alexandria database"}, "values": {"electron_mass_mₑ": 0.84, "electron_masses_by_direction_mₑ": {"at 13° from [10−1]": 0.41, "along b": 1.7, "at 23° from the normal to the ab plane": 1.8}, "electron_density_of_states_mass_mₑ": 0.61, "effective_density_of_conduction_states_at_300_K_per_cm3": 1.2e+19, "conduction_bottom_at": "zone-boundary point k = (1, 0, −0.5)", "distance_to_the_next_conduction_band_of_its_spin_eV": 0.19, "distance_to_the_conduction_bottom_of_the_other_spin_eV": 2.26, "hole_mass_mₑ": 3.3, "hole_masses_by_direction_mₑ": {"at 3° from [10−1]": 1.9, "at 22° from [101]": 4.8, "along b": 6.0}, "hole_density_of_states_mass_mₑ": 3.8, "effective_density_of_valence_states_at_300_K_per_cm3": 1.8e+20, "valence_top_at": "zone-boundary point k = (0.5, 0.5, −0.5)", "distance_to_the_next_valence_band_of_its_spin_eV": 1.41, "distance_to_the_valence_top_of_the_other_spin_eV": 1.76}, "ground_state": {"method": "r²SCAN+U+rVV10", "program": "dft", "energy_above_hull_meV_per_atom": 38, "magnetic_order": "ferromagnetic", "kind_of_order_is_decided_in_this_method": false}, "notes_on_the_results": {"notes": ["The gap of these bands, 0.30 eV, is well under HSE06's, 0.54, but HSE06 can overstate the gaps of such compounds, so either may be the nearer.", "The real crystal may be a metal, without these band edges.", "The remaining notes are on the crystal's structure and ground state.", "The crystal's relaxation began in space group P-3m1 with 15 atoms in the primitive cell, and didn't keep that symmetry.", "The magnetic order is undecided, since the lowest states are too close to rank with confidence."], "on_the_method": {"known_error": "We have no test on magnets or on bands as narrow as its holes', whose masses depend strongly on the functional and the U, and whose real carriers often hop as small polarons."}}, "run_times": {"this_property": ["r²SCAN+U+rVV10 single point with band energies, 6 runs (15 atoms, 120 k-points, spin-polarised): from 35 s (bands at 100 k-points) to 84 s (bands at 320 k-points) on 16 vCPUs (Intel Xeon), summing to 6.1 min.", "BoltzTraP2, band interpolation and Boltzmann transport (15 atoms, 3 bands, 658 irreducible k-points): 20 s on 4 vCPUs (Intel Xeon).", "Together these used 99 vCPU-minutes."]}}